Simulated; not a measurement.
{"formula": "CdUO2(TeO3)2", "space_group": "C2/m", "property": "effective masses", "method": {"name": "r²SCAN+rVV10 without spin–orbit coupling or phonons, as the bare bands' conductivity masses, averaged over each edge's carriers at 300 K", "program": "The DFT code and BoltzTraP2 26.3.1"}, "notes": ["The layers lie in the bc plane.", "A carrier's mass is the harmonic mean over directions.", "The distance to the next band is the least at one k-point, among the states within 0.1 eV of the edge.", "A density-of-states mass gives the effective density of states at 300 K, and can lie under the conductivity mass where a band isn't parabolic.", "Values are capped at 50 mₑ. A heavier mass is only rough, and the interpolation's noise can make it far too light.", "In reality an actinide's 5f bands are much changed by spin–orbit coupling and by correlation, which are left out, so the figures for any edge that is made of them are only a rough guide.", "Coordinates of k are in the reciprocal axes of the conventional cell.", "The remaining notes are on the crystal's structure and ground state.", "Where empty 5f levels set the gap, that in r²SCAN+rVV10 can be far narrower than a hybrid functional's, and we haven't tested it against measurement.", "With spin–orbit coupling a gap in r²SCAN+rVV10 is usually too narrow, so it needn't be nearer the real one than the gap without."], "caution": "Some of these results are doubtful; see the notes after them.", "values": {"electron_mass_mₑ": "over 50", "electron_masses_by_direction_mₑ": {"at 17° from a": "over 50", "along b": "over 50", "at 17° from the normal to the ab plane": "over 50"}, "electron_mass_within_layers_mₑ": "over 50", "electron_density_of_states_mass_mₑ": 35, "effective_density_of_conduction_states_at_300_K_per_cm3": 5.2e+21, "conduction_bottom_at": "near k = (0, 0.36, 0.5)", "distance_to_the_next_conduction_band_eV": 0.16, "hole_mass_mₑ": 1.7, "hole_masses_by_direction_mₑ": {"normal to the bc plane": 0.95, "along c": 2.3, "along b": 3.1}, "hole_mass_within_layers_mₑ": 2.7, "hole_density_of_states_mass_mₑ": 1.8, "effective_density_of_valence_states_at_300_K_per_cm3": 6.2e+19, "valence_top_at": "zone-boundary point k = (0, 0, 0.5)", "distance_to_the_next_valence_band_eV": 0.67}, "structure": {"cell": {"a": 12.917, "b": 6.014, "c": 5.042, "beta": 110.33}, "sites": [["Cd", "2a", 0, 0, 0], ["U", "2d", 0, 0.5, 0.5], ["Te", "4i", 0.2013, 0, 0.7315], ["O", "4i", 0.1639, 0, 0.3435], ["O", "4i", 0.4141, 0, 0.7151], ["O", "8j", 0.1017, 0.2214, 0.7729]], "relaxed_in": "r²SCAN+rVV10", "starting_structure": "a calculated one from the Alexandria database"}, "ground_state": {"method": "r²SCAN+rVV10", "program": "dft", "energy_above_hull_meV_per_atom": 36, "magnetic_order": "none"}, "notes_on_the_results": {"notes": ["Electrons, whose edge lies at a point near k = (0, 0.36, 0.5): 130 mₑ at 17° from a, 260 along b and 320 at 17° from the normal to the ab plane, with a harmonic mean of 210. Within the layers the mass runs from 210 mₑ along c to 260 along b, with a harmonic mean of 230. Their density-of-states mass, with all bands and valleys, is 35.1 mₑ. At the edge's own wavevector, the next band lies 0.23 eV higher. Among the states within 0.1 eV of the edge, that vertical distance falls to about 0.16 eV."], "on_the_method": {"known_error": "We have no test on bands as narrow as its electrons', whose masses depend strongly on the functional, and whose real carriers often hop as small polarons."}}, "run_times": {"this_property": ["r²SCAN+rVV10 single point with band energies, 5 runs (12 atoms, 48 k-points): from 5 s (bands at 85 k-points) to 24 s (bands at 320 k-points) on 16 vCPUs, summing to 64 s.", "r²SCAN+rVV10 single point with band energies (12 atoms, 48 k-points, bands at 1 k-point): 12 s on 4 vCPUs (Intel Xeon).", "BoltzTraP2, band interpolation and Boltzmann transport (12 atoms, 5 bands, 456 irreducible k-points): 5 s on 4 vCPUs (AMD EPYC).", "Together these used 18 vCPU-minutes."]}}